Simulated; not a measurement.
{"formula": "La7Pt2Te2", "space_group": "Imm2", "property": "electric field gradients and quadrupole couplings", "method": {"name": "r²SCAN", "program": "dft", "known_error": "These runs use the DFT code's usual PAW data, as the ground state did."}, "notes": ["The gradients are for atoms at rest. Vzz is the tensor's principal value of largest size. A coupling is the size of eQVzz/h, for the isotope's tabulated quadrupole moment Q (Stone, IAEA, INDC(NDS)-0833, 2021). A site's number counts its element's sites in the structure's order.", "Spin–orbit coupling is left out, which can move the gradients at and beside Pt and Te. In our tests it moved some heavy elements' by next to nothing, and Bi's in Bi₂Se₃ by over half.", "We haven't compared a gradient at Pt with measurement, so the known error doesn't cover it.", "The gradients are those of the magnetic state, whose order, uneven filling of the orbitals or slight distortion can give a site a gradient or an asymmetry that the structure's symmetry forbids. Where it makes a site's atoms differ, the largest is given. An NQR line leaves out the hyperfine field of that order, which would split it.", "The remaining notes are on the crystal's structure and ground state.", "r²SCAN can give a metal moments that are too large, or that the real one lacks, and can choose the wrong order."], "structure": {"cell": {"a": 4.136, "b": 16.721, "c": 10.245}, "sites": [["La", "2a", 0, 0, 0], ["La", "4d", 0, 0.1283, 0.4147], ["La", "4d", 0, 0.3157, 0.6125], ["La", "4d", 0, 0.3524, 0.2582], ["Pt", "4d", 0, 0.2406, 0.9231], ["Te", "2a", 0, 0, 0.6698], ["Te", "2b", 0, 0.5, 0.757]], "relaxed_in": "r²SCAN", "starting_structure": "a guess, made by putting other elements into another crystal's structure, and relaxing or resizing it with learned potentials"}, "values": {"sites": {"La1": {"Vzz_1e21_V_per_m2": 5.13, "asymmetry": 0.3, "isotope": "139La", "quadrupole_coupling_size_MHz": 25.5, "highest_NQR_line_MHz": 5.42}, "La2": {"Vzz_1e21_V_per_m2": 7.21, "asymmetry": 0.59, "isotope": "139La", "quadrupole_coupling_size_MHz": 35.9, "highest_NQR_line_MHz": 7.41}, "La3": {"Vzz_1e21_V_per_m2": 3.21, "asymmetry": 0.24, "isotope": "139La", "quadrupole_coupling_size_MHz": 16.0, "highest_NQR_line_MHz": 3.41}, "La4": {"Vzz_1e21_V_per_m2": 10.2, "asymmetry": 0.04, "isotope": "139La", "quadrupole_coupling_size_MHz": 51.0, "highest_NQR_line_MHz": 10.9}, "Pt": {"Vzz_1e21_V_per_m2": 27.5, "asymmetry": 0.43, "Vzz_axis": "along a"}, "Te1": {"Vzz_1e21_V_per_m2": -7.6, "asymmetry": 0.3}, "Te2": {"Vzz_1e21_V_per_m2": -3.59, "asymmetry": 0.51}}}, "ground_state": {"method": "r²SCAN", "program": "dft", "energy_above_hull_meV_per_atom": 54, "magnetic_order": "ferrimagnetic", "kind_of_order_is_decided_in_this_method": false}, "notes_on_the_results": {"notes": ["By Löwdin's projections in the DFT code, Pt's d orbitals hold 8.92 electrons, and dxy + dx²−y² − (dxz + dyz)/2 − dz² is +0.05, with z along the axis of Vzz. These counts move charge from anions to cations, so they compare only between sites with like neighbours, and to about 0.03 electron. A positive imbalance makes Vzz more positive, but uneven p orbitals, which aren't counted, often outweigh it.", "The gradient at Pt is what is left of large parts that cancel.", "At La1, La2, La3, La4, Te1 and Te2, a coarser mesh of k-points may change the gradient by up to a quarter, or by 0.04 × 10²¹ V/m² where it is small."]}, "run_times": {"this_property": ["r²SCAN single point with electric field gradients (11 atoms, 540 k-points, spin-polarised): 5.0 min on 16 vCPUs (Intel Xeon).", "r²SCAN single point with electric field gradients on a coarser k-mesh as a check (11 atoms, 288 k-points, spin-polarised): 14 min on 4 vCPUs (Intel Xeon).", "r²SCAN single point (11 atoms, 288 k-points, spin-polarised): 7.7 min on 16 vCPUs (AMD EPYC).", "Together these used 4.4 vCPU-hours."]}}